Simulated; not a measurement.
{"formula": "Ag5NpS5", "space_group": "C2/m", "property": "band gap", "method": {"name": "HSE06, without phonons or spin–orbit coupling", "program": "dft", "known_error": "In our tests HSE06 left no gap in two magnets that are measured to have one of about 1 eV or more."}, "notes": ["The calculation keeps the crystal's symmetry, so it could miss a gap that needs orbitals or charges to order, or atoms to pair.", "The remaining notes are on the crystal's structure and ground state.", "A partly filled 5f shell has several states in r²SCAN, and a calculation can end in one that is up to 0.1 eV per atom above the lowest, with another gap and another ranking of the magnetic orders.", "The ground state's moments on neptunium are the spins alone, without the orbital moments that spin–orbit coupling brings. The real moments on neptunium, and their order, may be quite different, or they may vanish.", "r²SCAN can give a metal moments that are too large, or that the real one lacks, and can choose the wrong order."], "caution": "The crystal's structure or ground state is in some doubt; see the notes after the results.", "structure": {"cell": {"a": 12.097, "b": 5.33, "c": 8.527, "beta": 121.72}, "sites": [["Ag", "2a", 0, 0, 0], ["Ag", "4i", 0.2918, 0, 0.1649], ["Ag", "4i", 0.3691, 0, 0.6694], ["Np", "2c", 0, 0, 0.5], ["S", "2d", 0, 0.5, 0.5], ["S", "4i", 0.1298, 0, 0.3241], ["S", "4i", 0.2358, 0, 0.8269]], "relaxed_in": "r²SCAN", "starting_structure": "a calculated one from the Alexandria database"}, "values": {"band_gap_eV": 0.0}, "ground_state": {"method": "r²SCAN", "program": "dft", "energy_above_hull_meV_per_atom": 48, "band_gap_eV": 0.0, "band_gap_with_spin_orbit_eV": 0.0, "magnetic_order": "antiferromagnetic", "kind_of_order_is_decided_in_this_method": false}, "notes_on_the_results": {"notes": ["The remaining notes are on the crystal's structure and ground state.", "The crystal's relaxation moved far from the starting structure.", "The magnetic order is undecided, since the lowest states are too close to rank with confidence.", "The ground state's Fermi level lies about 0.6 eV below a gap of about 0.3 eV, with 2 holes between them for every 22 atoms. r²SCAN puts the filled 5f levels of neptunium too high and the empty ones too low, which can close a gap."]}, "run_times": {"this_property": ["HSE06 single point with band energies, with its SCF unconverged, 2 runs (22 atoms, 40 k-points, bands at 12 k-points, spin-polarised): 2.1 to 3.4 min each on 32 vCPUs (AMD EPYC).", "PBEsol+U single point, 3 runs (22 atoms, 8 k-points, spin-polarised): 19 s to 4.1 min each on 4 vCPUs (AMD EPYC), summing to 5.0 min.", "PBEsol+U search for the lowest filling of the orbitals (22 atoms, 8 k-points, spin-polarised, light settings): 3.7 min on 4 vCPUs (AMD EPYC).", "HSE06 single point with band energies (22 atoms, 40 k-points, bands at 12 k-points, spin-polarised): 27 min on 32 vCPUs (AMD EPYC).", "Together these used 18 vCPU-hours."]}}